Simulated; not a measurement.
{"formula": "PdPt4Sb", "space_group": "P-1", "property": "orbital make-up of the electronic states", "method": {"name": "r²SCAN, with Löwdin's projections of the states", "program": "our DFT code", "known_error": "In our tests on 61 crystals, our DFT code and VASP agreed within 0.05 eV on a centre and 1 point on a share nine times in ten, but another choice of orbitals often changes a share by 10 to 60% of itself, and typically moves a centre by 0.1 eV, or by 0.3 for an early metal's d and 0.7 for a metal's p."}, "notes": ["Our DFT code projects the states on free atoms' orbitals, made orthogonal by Löwdin's method, and our own script averages over energy, so counts and shares are approximate.", "A shell's centre is the mean energy of the middle 80% of its filled states, over all its element's atoms, and its marks are the means around their 10% and 90% points. Its count includes its share of the bonds, so a formally empty shell has one too.", "Energies are from the Fermi level, and states are counted down to −12 eV, or −17 for Sb 5s and Sb 5p. A shell may have gaps between its marks, so its centre is a mean and needn't be a level. Weight in a distant band can pull a mark far out, and the centre too.", "Densities of states are of both spins, and are converged to about 5%, except beside narrow peaks and in dips. Those at the Fermi level are averaged over about 0.1 eV, so beside a steep edge they take in its tail.", "The rest of the states lies in shells that aren't named, such as most elements' outer s, or in no orbital, as between the atoms. Most metals' empty p shells aren't projected on, so their neighbours' counts and shares take in part of that weight.", "These states are calculated without spin–orbit coupling, which would split Pt 5d and Sb 5p."], "structure": {"cell": {"a": 4.928, "b": 6.293, "c": 6.482, "alpha": 83.03, "beta": 82.65, "gamma": 78.89}, "sites": [["Pd", "2i", 0.1248, 0.4674, 0.2893], ["Pt", "2i", 0.1341, 0.1252, 0.6332], ["Pt", "2i", 0.1014, 0.7817, 0.9499], ["Pt", "2i", 0.365, 0.6965, 0.5472], ["Pt", "2i", 0.4017, 0.3534, 0.8815], ["Sb", "2i", 0.3556, 0.049, 0.2409]], "relaxed_in": "r²SCAN", "starting_structure": "a calculated one from the Alexandria database"}, "values": {"filled_shells": {"Pd 4d": {"electrons_per_atom": 9.3, "centre_eV": -2.76, "lower_mark_eV": -5.2, "upper_mark_eV": -0.7}, "Pt 5d": {"electrons_per_atom": 9.1, "centre_eV": -3.18, "lower_mark_eV": -5.7, "upper_mark_eV": -0.7}, "Sb 5s": {"electrons_per_atom": 1.6, "centre_eV": -10.53, "lower_mark_eV": -12.3, "upper_mark_eV": -2.6}, "Sb 5p": {"electrons_per_atom": 3.1, "centre_eV": -5.48, "lower_mark_eV": -7.7, "upper_mark_eV": -1.8}}, "states_at_the_fermi_level_per_eV_per_atom": 0.72, "mean_states_per_eV_per_atom_in_ranges_from_the_fermi_level": {"−1.5 to 0 eV": 1.2, "−0.3 to 0 eV": 0.94, "0 to 0.3 eV": 0.61, "0 to 1.5 eV": 0.44}, "shares_at_the_fermi_level_percent": {"Pt 5d": 65, "Pd 4d": 16, "Sb 5p": 6, "Sb 5s": 4, "the rest": 9}, "states_at_the_fermi_level_per_eV_per_atom_of_its_element": {"Pd 4d": 0.68, "Pt 5d": 0.7, "Sb 5s": 0.16, "Sb 5p": 0.26}}, "ground_state": {"method": "r²SCAN", "program": "our DFT code", "energy_above_hull_meV_per_atom": 93, "magnetic_order": "none"}, "notes_on_the_results": {"notes": ["Within 1.5 eV of the Fermi level the density of states, per eV and atom and averaged over about 0.1 eV, is highest (1.44) at −0.75 eV. Within 1.5 eV of the Fermi level it is lowest (0.33) at the upper end of that range."]}, "run_times": {"this_property": ["Our DFT code, r²SCAN single point with density of states (12 atoms, 288 k-points, 1,694-point k-mesh for the density of states): 77 s on 16 vCPUs (AMD EPYC)."]}}